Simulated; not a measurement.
{"formula": "HfTiO4", "space_group": "I4_1/a", "property": "Seebeck coefficient against doping and temperature", "of": {"carriers": "electrons"}, "method": {"name": "Boltzmann equation at a constant relaxation time, on HSE06's bands with spin–orbit coupling, as our own script fitted them to its levels and r²SCAN's", "program": "The DFT code and BoltzTraP2 26.3.1"}, "notes": ["BoltzTraP2 interpolated the bands from 178 k-points that symmetry leaves distinct, and misses further points near the edges by about 1 meV.", "Each mass is that of one parabolic band with as many electrons and the same conductivity or Seebeck coefficient.", "While one sign of carrier conducts, the coefficient depends on how the relaxation time changes with energy, and not on its length. The second set of values has scattering in proportion to the density of states, which in doped crystals missed measurements by more, nearly always falling short, and sometimes had the wrong sign.", "Doping only moves the Fermi level in the static crystal's bands, which is crude at 10²¹ per cm³. Phonon drag and polarons are left out, and whether the crystal can be so doped or so heated isn't calculated.", "The remaining notes are on the crystal's structure and ground state.", "In a wide-gap oxide of Ti, V, Nb, Ta, Mo or W, the gap in r²SCAN is typically 0 to 15% below the measured edge of absorption, by our tests."], "caution": "Some of these results are doubtful; see the notes after them.", "structure": {"origin_choice": 2, "cell": {"a": 4.944, "c": 10.421}, "sites": [["Hf", "4a", 0, 0.25, 0.125], ["Ti", "4b", 0, 0.25, 0.625], ["O", "16f", 0.1862, 0.0172, 0.2885]], "relaxed_in": "r²SCAN", "starting_structure": "a calculated one from the Alexandria database"}, "values": {"net_doping_per_cm3": [1e+18, 1e+19, 1e+20, 1e+21], "seebeck_coefficient_microvolt_per_K": {"300 K": [-739, -541, -342, -145], "600 K": [-805, -607, -408, -212], "900 K": [-843, -645, -446, -249]}, "seebeck_coefficient_with_scattering_by_density_of_states_microvolt_per_K": {"300 K": [-719, -520, -322, -120], "600 K": [-766, -568, -369, -169], "900 K": [-802, -604, -406, -207]}, "seebeck_coefficient_by_axis_microvolt_per_K": {"a": {"300 K": [-739, -541, -342, -145], "600 K": [-804, -605, -407, -211], "900 K": [-840, -642, -444, -246]}, "c": {"300 K": [-771, -573, -380, -210], "600 K": [-909, -712, -514, -320], "900 K": [-958, -759, -561, -362]}}, "conductivity_over_relaxation_time_1e18_per_ohm_m_s": {"300 K": [0.01, 0.1, 1.0, 10], "600 K": [0.0088, 0.088, 0.87, 8.4], "900 K": [0.007, 0.07, 0.7, 6.7]}, "conductivity_over_relaxation_time_by_axis_1e18_per_ohm_m_s": {"a": {"300 K": [0.015, 0.15, 1.5, 15], "600 K": [0.013, 0.13, 1.3, 12], "900 K": [0.01, 0.1, 1.0, 9.8]}, "c": {"300 K": [0.00022, 0.0022, 0.022, 0.25], "600 K": [0.00036, 0.0036, 0.036, 0.39], "900 K": [0.00048, 0.0048, 0.049, 0.51]}}, "fermi_level_above_the_conduction_band_bottom_eV": {"300 K": [-0.17, -0.11, -0.04, 0.03], "600 K": [-0.38, -0.26, -0.14, -0.01], "900 K": [-0.61, -0.44, -0.26, -0.07]}, "conductivity_mass_in_electron_masses": {"300 K": [2.8, 2.8, 2.8, 2.8], "600 K": [3.2, 3.2, 3.2, 3.4], "900 K": [4.0, 4.0, 4.0, 4.2]}, "seebeck_mass_in_electron_masses": {"300 K": [6.7, 6.7, 6.6, 5.8], "600 K": [5.6, 5.6, 5.6, 5.3], "900 K": [5.0, 5.0, 5.0, 4.8]}, "highest_power_factor_over_relaxation_time_1e10_W_per_m_K2_s": {"300 K": 22, "600 K": 38, "900 K": 42}, "doping_at_that_power_factor_per_cm3": {"300 K": 8e+20, "600 K": 1e+21, "900 K": 1e+21}, "seebeck_coefficient_at_that_power_factor_microvolt_per_K": {"300 K": -168, "600 K": -212, "900 K": -249}, "gap_of_these_bands_eV": 4.96}, "ground_state": {"method": "r²SCAN", "program": "dft", "energy_above_hull_meV_per_atom": 19, "magnetic_order": "none"}, "notes_on_the_results": {"notes": ["The bands are r²SCAN's, corrected by a fit to HSE06's own levels at 38 k-points. Near the edges the fit misses a point that is left out of it by about 3 meV, on average.", "The bands have a gap of 4.96 eV, against a gap of 3.70 eV in r²SCAN with spin–orbit coupling.", "Within 0.3 eV of their bottom, the conduction bands have minima at the zone-boundary point k = (0.5, 0.5, 0) (one valley, shared by 2 bands), at Γ (one valley, 0.11 eV higher), at the zone-boundary point k = (0, 0, 1) (one valley, 0.16 eV higher) and at Γ (one valley, 0.29 eV higher). Here k is in the reciprocal axes of the conventional cell. Valleys with a barrier of under 15 meV between them count as one.", "The values without an axis are for grains of all orientations side by side. It can conduct under 5% as well along c as it does at best, so the coefficient there is of little use.", "The highest power factor is sought among the dopings of 10¹⁷ to 10²¹ per cm³ that give the coefficient the carriers' own sign, and leave the Fermi level within 0.5 eV of the gap. At 600 and 900 K it is still rising at one of those limits."], "on_the_method": {"known_error": "In our only tests with gaps over 1 eV in r²SCAN, on three oxides and TiCoSb, whose gaps reach 2.2 eV, it fell short of all 14 measured coefficients, typically by a third."}}, "run_times": {"this_property": ["r²SCAN+SOC single point with band energies, 6 runs (12 atoms, 75 k-points): from 8 s (bands at 14 k-points) to 16 s (bands at 70 k-points) on 16 vCPUs (AMD EPYC), summing to 68 s.", "Gaussian-process model of a hybrid's correction to the bands, 3 runs: 1 s each on 4 vCPUs (Intel Xeon), summing to 3 s.", "HSE06+SOC single point with band energies, 2 runs (12 atoms, 32 k-points, light settings): 86 s (bands at 18 k-points) and 1.9 min (bands at 12 k-points) on 16 vCPUs (AMD EPYC).", "BoltzTraP2, band interpolation and Boltzmann transport (12 atoms, 12 bands, 178 irreducible k-points): 9 s on 4 vCPUs (AMD EPYC).", "BoltzTraP2, band interpolation and search for valleys (12 atoms, 12 bands, 178 irreducible k-points): 3 s on 4 vCPUs (AMD EPYC).", "Together these used 72 vCPU-minutes."]}}